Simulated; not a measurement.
{"material": "GaN with Mg on 8.33% of the cation sites and Ti on 8.33% of the cation sites, as a (0001) film at 0% biaxial strain", "wanted": "its permittivity, stiffness and piezoelectric constants", "series": ["GaN with 4 X on cation sites and 4 Ti on cation sites, in a cell of 48 formula units, as a film at 0% strain: the element X changes", "GaN with 4 Mg on cation sites and 4 X on cation sites, in a cell of 48 formula units, as a film at 0% strain: the element X changes", "GaN with n Mg on cation sites and n Ti on cation sites, in a cell of 48 formula units, as a film at 0% strain: the number n changes", "GaN with 4 Mg on cation sites and 4 Ti on cation sites, in a cell of 48 formula units, as a film: the strain changes"], "method": "Plane-wave PAW DFT in our DFT code, at 0 K, in a neutral periodic cell of 48 formula units, Ga40Mg4Ti4N48, with a smooth cutoff centred at 570 eV (510 in HSE06). Structures were searched with the learned potential PET-MAD, and relaxed on the forces of r²SCAN+rVV10. The cations are in one fixed quasi-random arrangement. The film is a bulk cell with no surfaces, whose plane is held at this strain from the same composition's stress-free wurtzite phase (positive is tensile). Its height is free. Values in r²SCAN, PBEsol and LDA are each relaxed again in that functional, on its own lattice. Gaps are between the last filled and the first empty level on four k-points that include Γ, after a search for lower electronic states, and HSE06's are on the r²SCAN+rVV10 structures. Optical permittivities and Born charges are by perturbation theory, on k-points that our DFT code refines. The ions' harmonic response, the stiffness and the Berry phases are by finite differences on a shifted 2×2×2 k-mesh.", "definitions": "Permittivities are relative and at fixed strain, stiffnesses are at fixed field, and piezoelectric constants are the proper ones. All are those of one domain, with no part from moving walls, hopping defects or a change of phase. Axis 3 is c, from a cation to the anion that it bonds along c, and the tensors are averaged about it. d33f = e33/C33 and e31f = e31 − e33·C13/C33 are a clamped film's, kt² = e33²/(e33² + ε₀·ε33·C33), and the sound speed is the longitudinal one at open circuit. Stiffnesses are the slopes of the stress in the strained state, and C13 is that of σ3. The effective polar frequency is that at which one vibration with all the Born charges' strength would give the ions' part of the permittivity. The shifts are means along axis 3, for a field or a strain along it, and linearity is tested only there. Coordinations are Hoppe's effective ones.", "known_errors": ["Mean errors of r²SCAN+rVV10 against measurements at room temperature, with marks that were set beforehand: undoped wurtzites' stiffness, 5% on 15 values (mark 10%); undoped wurtzites' piezoelectric constants, 17% on 6 values (mark 20%); undoped wurtzites' static permittivity, 8% on 5 values (mark 15%); d33 in wurtzite alloys other than AlScN, 57% on 4 values (mark 30%), which misses; their gain in d33, 37% on 6 changes with doping (mark 50%); wurtzites' optical permittivity, 12% on 11 values (mark 10%) and 37% on 5 changes with doping (mark 50%), which misses.", "For GaN alone, the sizes were off by these amounts: static permittivity +0 to +1% (2 values); stiffness −2 to +5% (5 values); optical permittivity +1% (1 value).", "Most alloys' measured values are films' or resonators', and laboratories differ by up to about half, so that error may not all be the method's. Strained films, GaN's piezoelectric constants and hosts other than AlN, GaN and ZnO weren't checked against measurements.", "Against denser k-meshes, in three alloys, the semilocal permittivities, stiffnesses and e33 moved by 0.2% at most, and the shears' e by under 2%.", "In 8 polar cells VASP, along our DFT code's patterns of shifts, differed on average by 12.6% in the ions' part of ε33, 1.2% in e33 and 0.3% in C33.", "In 12 nitride alloys, the standard deviation between two or three quasi-random arrangements was 0 to 8% in e33, 1 to 12% in d33f and 0 to 5% in ε33."], "phases": {"wurtzite": {"static_permittivity_33": {"r²SCAN+rVV10": 11.87, "r²SCAN": 11.97, "PBEsol": 12.7, "LDA": 12.24}, "static_permittivity_11": {"r²SCAN+rVV10": 10.21, "r²SCAN": 10.28, "PBEsol": 10.86, "LDA": 10.49}, "optical_permittivity_33": {"r²SCAN+rVV10": 5.85, "r²SCAN": 5.84, "PBEsol": 6.4, "LDA": 6.25}, "optical_permittivity_11": {"r²SCAN+rVV10": 5.61, "r²SCAN": 5.6, "PBEsol": 6.11, "LDA": 5.96}, "e33_C_per_m2": {"r²SCAN+rVV10": 0.99, "r²SCAN": 0.92, "PBEsol": 0.97, "LDA": 1.05}, "e31_C_per_m2": {"r²SCAN+rVV10": -0.43, "r²SCAN": -0.4, "PBEsol": -0.43, "LDA": -0.47}, "e15_C_per_m2": {"r²SCAN+rVV10": -0.26, "r²SCAN": -0.24, "PBEsol": -0.26, "LDA": -0.28}, "d33f_pm_per_V": {"r²SCAN+rVV10": 2.91, "r²SCAN": 2.71, "PBEsol": 3.02, "LDA": 3.06}, "e31f_C_per_m2": {"r²SCAN+rVV10": -0.74, "r²SCAN": -0.67, "PBEsol": -0.73, "LDA": -0.8}, "thickness_coupling_kt2_percent": {"r²SCAN+rVV10": 2.7, "r²SCAN": 2.3, "PBEsol": 2.5, "LDA": 2.9}, "C33_GPa": {"r²SCAN+rVV10": 341, "r²SCAN": 338, "PBEsol": 321, "LDA": 343}, "C11_GPa": {"r²SCAN+rVV10": 332, "r²SCAN": 330, "PBEsol": 313, "LDA": 332}, "C12_GPa": {"r²SCAN+rVV10": 136, "r²SCAN": 132, "PBEsol": 129, "LDA": 139}, "C13_GPa": {"r²SCAN+rVV10": 105, "r²SCAN": 102, "PBEsol": 100, "LDA": 109}, "C44_GPa": {"r²SCAN+rVV10": 88, "r²SCAN": 88, "PBEsol": 82, "LDA": 86}, "sound_speed_along_c_km_per_s": {"r²SCAN+rVV10": 7.88, "r²SCAN": 7.86, "PBEsol": 7.66, "LDA": 7.82}, "gap_eV": {"r²SCAN+rVV10": 2.09, "r²SCAN": 2.1, "PBEsol": 1.8, "LDA": 1.76, "HSE06": 2.98}, "lattice_constants_A": {"r²SCAN+rVV10": [3.204, 5.173], "r²SCAN": [3.211, 5.184], "PBEsol": [3.209, 5.183], "LDA": [3.179, 5.137]}, "what_explains_them_in_r²SCAN+rVV10": {"c_over_a": 1.615, "mean_u": 0.379, "least_and_most_buckling_of_a_column_A": [0.57, 0.67], "volume_per_cation_site_A3": 23.0, "density_g_per_cm3": 5.641, "by_element": {"Ga": {"coordination": 4.0, "bond_A": 1.945, "bader_charge_e": 1.66, "born_charge_11_33_e": [2.67, 2.81], "shift_against_N_pm_per_MV_per_cm": 0.26, "shift_against_N_pm_per_percent_of_strain": 0.85}, "Mg": {"coordination": 4.0, "bond_A": 2.045, "bader_charge_e": 1.7, "born_charge_11_33_e": [1.86, 2.12], "shift_against_N_pm_per_MV_per_cm": 0.25, "shift_against_N_pm_per_percent_of_strain": 1.21}, "Ti": {"coordination": 4.0, "bond_A": 1.928, "bader_charge_e": 2.04, "born_charge_11_33_e": [3.49, 3.88], "shift_against_N_pm_per_MV_per_cm": 0.26, "shift_against_N_pm_per_percent_of_strain": 1.64}, "N": {"coordination": 3.9, "bond_A": 1.95, "bader_charge_e": -1.7, "born_charge_11_33_e": [-2.67, -2.84]}}, "mean_stress_in_the_plane_GPa": 0.0, "effective_polar_frequency_11_33_per_cm": [547, 508], "ions'_part_of_the_permittivity_33": {"linear": 6.02, "between fields of ±1 MV/cm": 6.02}, "with_the_ions_clamped": {"e33_C_per_m2": -0.88, "C33_GPa": 429}, "ions'_part_of_e33_C_per_m2": {"linear": 1.87, "between strains of ±0.5%": 1.87}}}}, "changes": {"from": "GaN with Mg on 8.33% of the cation sites and Ti on 8.33% of the cation sites, stress-free", "the wurtzite phase's static permittivity along c": {"r²SCAN+rVV10": 0.0, "r²SCAN": 0.0, "PBEsol": 0.0, "LDA": 0.0, "methods_agree_on_the_sign": "too close to tell"}, "the wurtzite phase's e33, in C/m²": {"r²SCAN+rVV10": 0.0, "r²SCAN": 0.0, "PBEsol": 0.0, "LDA": 0.0, "methods_agree_on_the_sign": "too close to tell"}, "the wurtzite phase's d33 with its plane clamped, in pm/V": {"r²SCAN+rVV10": 0.0, "r²SCAN": 0.0, "PBEsol": 0.0, "LDA": 0.0, "methods_agree_on_the_sign": "too close to tell"}, "the wurtzite phase's thickness coupling kt², in %": {"r²SCAN+rVV10": 0.0, "r²SCAN": 0.0, "PBEsol": 0.0, "LDA": 0.0, "methods_agree_on_the_sign": "too close to tell"}, "the wurtzite phase's C33, in GPa": {"r²SCAN+rVV10": 0, "r²SCAN": 0, "PBEsol": 0, "LDA": 0, "methods_agree_on_the_sign": "too close to tell"}}, "r²SCAN+rVV10_structure_of_the_wurtzite_phase": {"cell_A": [[9.612, 0.0, 0.0], [0.0, 11.099, 0.0], [0.0, 0.0, 10.346]], "fractional_positions": {"Ga": "0.9990 0.9989 0.9988; 0.1674 0.2481 0.9982; 0.0022 0.1646 0.2512; 0.1647 0.4116 0.2513; 0.0008 0.9990 0.5021; 0.1677 0.2462 0.5028; 0.9993 0.1664 0.7506; 0.1659 0.4141 0.7484; 0.0020 0.5001 0.9961; 0.1663 0.7514 0.9966; 0.9998 0.6675 0.2537; 0.1653 0.9203 0.2525; 0.9991 0.5008 0.5044; 0.1608 0.7554 0.5040; 0.0006 0.6681 0.7495; 0.1667 0.9179 0.7510; 0.3342 0.9987 0.9982; 0.5011 0.2511 0.9985; 0.3333 0.1668 0.2510; 0.4990 0.4110 0.2522; 0.4989 0.2450 0.5041; 0.3353 0.1626 0.7507; 0.3333 0.4992 0.9995; 0.4982 0.7512 0.9930; 0.5025 0.9240 0.2535; 0.5037 0.7558 0.5029; 0.4985 0.9168 0.7506; 0.8319 0.2494 0.9959; 0.6648 0.1636 0.2521; 0.6668 0.9989 0.5031; 0.8335 0.2460 0.5025; 0.6651 0.1668 0.7510; 0.8330 0.4172 0.7503; 0.6642 0.4995 0.9933; 0.8354 0.7518 0.9958; 0.8324 0.9217 0.2531; 0.6691 0.4998 0.5041; 0.8359 0.7527 0.5028; 0.6684 0.6682 0.7482; 0.8350 0.9171 0.7513", "Mg": "0.3328 0.0006 0.5004; 0.4999 0.4147 0.7477; 0.3326 0.6681 0.7496; 0.6669 0.0005 0.9964", "Ti": "0.3316 0.6682 0.2444; 0.3314 0.4989 0.4965; 0.8347 0.4149 0.2479; 0.6685 0.6683 0.2480", "N": "0.9991 0.0007 0.1885; 0.1656 0.2496 0.1877; 0.0000 0.1666 0.4390; 0.1631 0.4163 0.4394; 0.9996 0.0022 0.6896; 0.1661 0.2483 0.6907; 0.9995 0.1671 0.9400; 0.1673 0.4159 0.9393; 0.9996 0.4994 0.1899; 0.1650 0.7496 0.1910; 0.9986 0.6643 0.4396; 0.1586 0.9139 0.4358; 0.0000 0.4995 0.6908; 0.1589 0.7542 0.6880; 0.0009 0.6652 0.9406; 0.1655 0.9169 0.9420; 0.3330 0.9998 0.1896; 0.5010 0.2492 0.1896; 0.3326 0.1754 0.4352; 0.5029 0.4175 0.4408; 0.3317 0.9983 0.6965; 0.4995 0.2417 0.6875; 0.3337 0.1670 0.9414; 0.4978 0.4187 0.9478; 0.3316 0.4995 0.1971; 0.5014 0.7497 0.1919; 0.3326 0.6686 0.4323; 0.5074 0.9142 0.4372; 0.3237 0.4962 0.6725; 0.5080 0.7519 0.6861; 0.3317 0.6646 0.9515; 0.4935 0.9124 0.9382; 0.6683 0.0009 0.1941; 0.8340 0.2517 0.1906; 0.6678 0.1669 0.4400; 0.8348 0.4152 0.4337; 0.6689 0.9998 0.6914; 0.8340 0.2515 0.6892; 0.6669 0.1754 0.9371; 0.8344 0.4184 0.9416; 0.6676 0.5003 0.1919; 0.8334 0.7500 0.1905; 0.6696 0.6654 0.4323; 0.8343 0.9166 0.4409; 0.6749 0.5041 0.6872; 0.8347 0.7504 0.6890; 0.6676 0.6668 0.9413; 0.8411 0.9126 0.9370"}}, "run_times": ["one phase's search with PET-MAD, and its r²SCAN+rVV10 relaxations in our DFT code, 2 runs (96 atoms): 119 to 224 s each on 8 vCPUs (AMD EPYC).", "one phase's r²SCAN+rVV10 relaxations in our DFT code as a clamped film, with starts and steps from PET-MAD (96 atoms): 337 s on 8 vCPUs (Intel Xeon).", "r²SCAN+rVV10 relaxations and responses to fields and strains, for 1 phase, in our DFT code (96 atoms): 115 s on one H100.", "the phases relaxed again in r²SCAN, in our DFT code, with steps from PET-MAD (96 atoms): 73 s on 8 vCPUs (AMD EPYC).", "r²SCAN relaxations and responses to fields and strains, for 1 phase, in our DFT code (96 atoms): 77 s on one H100.", "the phases relaxed again in PBEsol, in our DFT code, with steps from PET-MAD (96 atoms): 104 s on 8 vCPUs (AMD EPYC).", "PBEsol relaxations and responses to fields and strains, for 1 phase, in our DFT code (96 atoms): 65 s on one H100.", "the phases relaxed again in LDA, in our DFT code, with steps from PET-MAD (96 atoms): 85 s on 8 vCPUs (AMD EPYC).", "LDA relaxations and responses to fields and strains, for 1 phase, in our DFT code (96 atoms): 57 s on one H100.", "HSE06 single points in our DFT code, with a search for lower electronic states (96 atoms): 13 s on one H100."]}